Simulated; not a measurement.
{"formula": "KPt2S3", "space_group": "R-3m", "property": "point defect", "of": {"defect": "Se on S's site"}, "method": {"name": "HSE06 supercell at one k-point, with the atoms held where r²SCAN left them after a search in PBEsol, and corrected for its size", "program": "VASP 6.6.1, with our DFT code for the band gap and the permittivities, and pydefect 0.10.1 for the correction"}, "notes": ["Charges from +2 to −4 were calculated, in a supercell of 48 atoms whose images lie 10.4 Å apart. There, at one mean-value k-point, away from Γ, VASP relaxed 21 defect structures with PBEsol, and then, with r²SCAN, the best at each charge that the defect held. A relaxation stops, often at its first step in the second functional, once it is predicted to gain under 4 meV more in the first or 8 meV in the second, and that gain is counted. One that runs out of steps may have up to 50 meV left. The size correction (after Kumagai and Oba) uses a static permittivity of 5.4 to 13.2 by axis.", "An electron that might trap itself beside it wasn't sought. Only the nearest neighbours are listed, so longer bonds may be left out.", "The remaining notes are on the crystal's structure and ground state.", "The gap in r²SCAN is typically 20 to 30% too narrow, by our tests."], "values": {"host_band_gap_eV": 2.12, "stable_charges": [0], "transition_levels": []}, "structure": {"cell": {"a": 7.087, "c": 19.208}, "sites": [["K", "6c", 0, 0, 0.194], ["Pt", "3a", 0, 0, 0], ["Pt", "9e", 0.5, 0, 0], ["S", "18h", 0.1704, 0.8296, 0.0613]], "relaxed_in": "r²SCAN", "starting_structure": "a measured one from the Crystallography Open Database"}, "ground_state": {"method": "r²SCAN", "program": "our DFT code", "energy_above_hull_meV_per_atom": 0, "magnetic_order": "none"}, "notes_on_the_results": {"notes": ["VASP then ran HSE06 on two of the defect's structures and on the perfect cell, with the atoms held. Those are the states that were stable in r²SCAN or might become so, and the hybrid hasn't tested any other charge. The valence-band top is the perfect cell's highest level, moved by r²SCAN's step from its k-point to the true top, and the gap of 2.1 eV is HSE06's by our DFT code. These values leave out spin–orbit coupling, which narrows the ground state's gap by 0.10 eV.", "The defect is neutral at every Fermi level, with no level found in the gap. No positive state was found to be stable in the gap. No negative state was found to be stable in the gap.", "Counting from the valence-band top, the study from r²SCAN's energies, in the same gap, has no level in the gap.", "At a charge of 0, it has 3 Pt at 2.45 to 2.51 Å, where S had 3 Pt at 2.34 to 2.40 Å.", "In HSE06 some of the charge is in a band at a charge of −1, so that state is left out."], "on_the_method": {"known_error": "This sort of defect wasn't checked systematically, but donors' levels deeper than 0.1 eV were 0.3 eV from measured ones on average, and anion vacancies' 0.5 eV."}}, "run_times": {"this_property": ["Our DFT code, r²SCAN single point (12 atoms, 50 k-points): 4 s on 4 vCPUs (Intel Xeon 6975P-C).", "Our DFT code, HSE06 single point (12 atoms, 4×4×4 k-mesh): 22 s on 16 vCPUs (AMD EPYC).", "Our DFT code, r²SCAN single point with band energies (12 atoms, 4×4×4 k-mesh, bands at 4 k-points): 9 s on 4 vCPUs (Intel Xeon).", "Our DFT code, r²SCAN DFPT Γ-point phonons, permittivity and Born charges with their ground state (12 atoms, 108 k-points, further k-points of its own for the field's response): 56 s on 16 vCPUs (AMD EPYC).", "pydefect, finite-size charge corrections, 24 runs: 1 to 3 s each on 4 vCPUs (AMD EPYC), summing to 40 s.", "Its runs, timed or not, include those on the perfect crystal, and the semilocal search for the defect's structures."]}}